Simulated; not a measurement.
{"formula": "Ca3Ni2", "space_group": "R-3", "property": "relaxed structure and formation energy", "method": {"name": "r²SCAN", "program": "dft", "known_error": "On alloys and other crystals with few anions or none in our tests, it missed measured formation enthalpies by 0.05 eV per atom and volumes by 1.5% on average. Its competing phases and elements may have used any of our builds. Put on one zero, their energies agreed within 0.13 meV per atom in nine of ten, but about one magnetic run in fifty ended in another state."}, "notes": ["A learned potential took the relaxation's first steps, and DFT finished it. No distortion of lower symmetry was looked for, except any that an order of spins or orbitals brings, so the crystal may be unstable against one.", "The hull is built from a list of measured and predicted phases of these elements, in the same method. Most of those were relaxed by a learned potential and then loosely by DFT, which in a few left the potential's cell as it was.", "In our tests the cohesive energies of 22 transition metals missed by 0.4 eV per atom on average, and a compound carries its elements' errors in proportion.", "The states at the Fermi level are averaged over about 0.1 eV.", "A label such as Ca1 counts that element's sites, in the structure's order.", "The formation energy is relative to fcc Ca and ferromagnetic fcc Ni."], "caution": "Some of these results are doubtful; see the notes after them.", "structure": {"cell": {"a": 8.919, "c": 16.074}, "sites": [["Ca", "3a", 0, 0, 0], ["Ca", "6c", 0, 0, 0.209], ["Ca", "18f", 0.0248, 0.2673, 0.594], ["Ni", "18f", 0.022, 0.5886, 0.5572]], "relaxed_in": "r²SCAN", "before_relaxation": {"source": "a guess, made by putting other elements into another crystal's structure, and relaxing or resizing it with learned potentials", "space_group": "R-3", "cell": {"a": 8.901, "c": 16.289}, "sites": [["Ca", "3a", 0, 0, 0], ["Ca", "6c", 0, 0, 0.2078], ["Ca", "18f", 0.0238, 0.2668, 0.5943], ["Ni", "18f", 0.022, 0.59, 0.556]]}}, "values": {"formation_energy_eV_per_atom": -0.019, "energy_above_hull_meV_per_atom": 83, "cohesive_energy_eV_per_atom": 3.13, "band_gap_eV": 0.0, "states_at_fermi_level_per_eV_per_atom": 0.47, "unenhanced_sommerfeld_coefficient_mJ_per_K2_per_mol_of_atoms": 1.11, "density_g_per_cm3": 3.21, "volume_Å3_per_atom": 24.61, "magnetic_order": "none", "dimensions_of_bonding": 3, "is_polar": false, "nearest_neighbours_Å": {"Ni–Ni": 2.33, "Ca–Ni": 2.84}, "neighbours": {"Ca1": "6 Ni at 3.06 Å and 8 Ca (2 at 3.36 and 6 at 3.44 Å)", "Ca2": "6 Ni (3 at 2.84 and 3 at 2.97 Å) and 4 Ca (1 at 3.36 and 3 at 3.62 Å)", "Ca3": "5 Ni (4 at 2.88 to 3.05 and 1 at 3.63 Å) and 2 Ca at 3.44 and 3.62 Å", "Ni": "1 Ni at 2.33 Å and 8 Ca (7 at 2.84 to 3.06 and 1 at 3.63 Å)"}, "lowest_mixture_of_other_formulas": [{"formula": "Ca4Ni3", "space_group": "C2/m", "share_of_atoms": 0.933, "formation_energy_eV_per_atom": -0.106, "structure_is_from": "our own calculations"}, {"formula": "Ca", "share_of_atoms": 0.067}], "energy_above_that_mixture_meV_per_atom": 80}, "notes_on_the_results": {"notes": ["The crystal lies 83 meV per atom above another structure of this formula, one from our own calculations in space group C2/m. That structure has a formation energy of −0.102 eV per atom and 27.0 Å³ per atom, and is listed with 10 atoms in its primitive cell. On its own mesh of k-points, that structure's gap is zero in r²SCAN.", "The relaxed crystal is itself among the listed phases, one built by analogy with a form of Ca₃Pd₂.", "No lower state came from starting with parallel or opposed spins."]}, "run_times": {"relaxation_and_ground_state": ["The learned potential PET-OMat, first guess at the structure, which DFT may not use (15 atoms): 8 s on 4 vCPUs (AMD EPYC).", "r²SCAN single point, 3 runs (15 atoms): from 10 s (3×3×3 k-mesh, spin-polarised) to 27 s (128 k-points, light settings) on 4 vCPUs, summing to 63 s.", "r²SCAN single point, 9 runs: from 14 s (15 atoms, 108 k-points, spin-polarised, light settings) to 60 s (30 atoms, 4×4×4 k-mesh, spin-polarised, light settings) on 16 vCPUs, summing to 4.0 min.", "r²SCAN relaxation (15 atoms, 5×5×5 k-mesh, 5 steps): 15 s on 16 vCPUs (Intel Xeon).", "r²SCAN single point with band energies (15 atoms, 162 k-points, bands at 112 k-points): 37 s on 16 vCPUs (Intel Xeon).", "Together these used 82 vCPU-minutes."]}}